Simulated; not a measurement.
{"material": "amorphous SiO₂/largely crystalline HfO₂ with an oxide layer of 75% Tc and 25% Ge", "family": "dipole layers between amorphous silica and largely crystalline hafnia", "design": {"dopant": "Ge", "codopant": "Tc", "share": 75}, "added_cations_1e14_per_cm2": {"Ge": 1.81, "Tc": 5.44}, "method": "Learned potentials made this structure. NEP89 quenched the two films, and PET-MAD relaxed them, and then, with every mass set to 25 u, melted the middle of the stack at 5000 K, held it at 3200 K for 4.5 ps, cooled it to 1400 K in 9 ps and then to 100 K, and relaxed it. r²SCAN at 500 eV (PAW, Γ point, dipole correction) then relaxed it for up to 12 steps, towards 0.12 eV/Å. Atoms tagged 0 stayed where the potentials put them, and those tagged 2 moved as one body. The undoped stacks' and crystalline oxides' values were calculated beforehand in the DFT code, with the same PAW files. A threshold shift is the vacuum step of a blank, which is the same stack with a layer of HfO₂, less this stack's. In trials with Tc alone, no chain of bonds joined the silica to the hafnia in 8 of 11 cells. The shift of such a cell is that of two separate faces with the oxide between them, and not of a bonded gate stack.", "check_against_measurements": "This method missed its check: for six elements, differences between mean shifts were 0.32 V off, where 0.25 was allowed and predicting no change gives 0.44. That supports a large change's direction, and not its size. The other quantities are unchecked. No measured shift was compared for Ge. No measured shift was compared for Tc.", "limits": "There is no silicon channel, gate metal or fixed charge, and the layer was put at the interface by hand. The potentials have no explicit long-range electrostatics. PET-MAD's energies favour large dipoles more than r²SCAN's do, so it probably exaggerates differences between layers. The slab's free faces can set its gap. The melt's height is fixed by an assumed volume for each oxide, which the added thickness mostly repeats.", "note": "This is one small glass. Its step scatters from glass to glass by 0.6 to 1.2 V, depending on the layer, so only the mean of many is a prediction. A state's shares are as the DFT code divides it among the atoms, and another division would give other shares.", "zero_of_the_shifts": "The blank only adds HfO₂ to HfO₂, which should shift nothing, yet its vacuum step lies 0.26 ± 0.05 V from that of the stack with no layer, for an unknown cause. So the zero of these shifts is unsure by about that much, and those from the blank were mostly more negative than the measured ones.", "r2SCAN": {"vacuum_step_hafnia_less_silica_eV": -1.582, "slab_gap_eV": 0.847, "highest_filled_state_shares": {"Si": 0.0, "O": 0.95, "Hf": 0.05, "Tc": 0.0, "Ge": 0.0}, "lowest_empty_state_shares": {"Si": 0.0, "O": 0.46, "Hf": 0.03, "Tc": 0.51, "Ge": 0.0}, "threshold_shift_V": 0.62, "largest_force_left_eV_per_angstrom": 0.239, "dopants": {"Ge": {"effective_coordination_number": 3.97, "oxygen_bond_angstrom": 1.75, "share_of_its_oxygens_on_Si": 0.0, "share_of_its_oxygens_on_Hf": 0.62}, "Tc": {"effective_coordination_number": 3.94, "oxygen_bond_angstrom": 1.731, "share_of_its_oxygens_on_Si": 0.0, "share_of_its_oxygens_on_Hf": 0.42}}, "Si_O_Si_bridges": 48, "oxygens_on_one_Si": 0, "O_O_bonds": 0}, "structure_from_the_learned_potentials": {"cell_angstrom": [10.5, 10.5, 32.0], "elements": "Si O Si O O Si Si O Si O O O O Si O Si O O O O Si O Si O O Si Si Si O O O O Si O O Si O O O Si O O O Si O Si O O O O O O O Si Si O O O O O O O Si Si Si O Si O O Si O O Hf Hf Hf Hf Hf O O O Hf Hf O Hf Hf O O O O O O Hf O O O O O O Hf Hf O Hf O O O O O O Hf O O O Hf O Hf O Hf Hf O O O O O Hf O Hf O O O O O Hf Hf O Hf Hf O O O O O O O O O Tc O O O Ge O O O Tc O O O O O O Tc O O O O O O Tc Tc O O Tc O O O Ge O", "tags": "111100101001000000000101111000010101001010100010101100110001111111110011222122222111221121121212111112121112121222121121221212121221122121112122111111111111111111111111111111111", "positions_angstrom": [[7.023, 4.746, 9.262], [5.113, 2.409, 12.0], [1.317, 0.884, 11.76], [1.123, 9.914, 12.49], [0.617, 8.298, 5.921], [5.634, 7.336, 8.602], [5.33, 4.003, 11.625], [6.863, 6.361, 9.052], [10.223, 9.145, 12.057], [8.092, 10.269, 7.998], [0.619, 5.64, 6.057], [5.034, 8.069, 9.906], [3.835, 1.949, 5.431], [0.667, 4.243, 6.887], [4.625, 6.351, 7.776], [8.202, 0.136, 6.403], [4.425, 3.103, 7.673], [7.179, 9.641, 5.591], [0.771, 4.534, 8.486], [8.822, 2.155, 8.632], [4.677, 1.736, 8.511], [5.667, 4.187, 10.016], [8.435, 2.931, 7.265], [2.526, 8.877, 9.804], [6.651, 4.556, 12.417], [2.912, 6.002, 11.654], [4.046, 1.317, 11.412], [1.352, 7.004, 6.517], [7.817, 1.752, 6.28], [5.42, 7.312, 5.43], [9.778, 3.491, 6.565], [10.378, 9.087, 10.417], [3.579, 0.453, 6.074], [8.207, 2.547, 12.403], [2.006, 3.444, 6.455], [3.826, 8.713, 10.769], [9.753, 10.49, 5.923], [1.272, 7.04, 8.151], [3.443, 7.54, 11.845], [5.799, 8.831, 5.996], [4.288, 10.174, 11.399], [2.869, 7.014, 5.969], [2.673, 1.586, 12.251], [7.788, 0.97, 9.046], [6.238, 1.427, 8.835], [0.658, 9.84, 6.419], [8.202, 4.364, 10.326], [2.009, 0.063, 5.864], [10.5, 6.188, 10.385], [0.725, 9.852, 8.028], [8.115, 0.696, 10.58], [9.06, 10.177, 12.598], [3.978, 0.544, 7.652], [3.627, 3.347, 6.277], [10.466, 6.144, 12.013], [1.43, 0.658, 10.156], [5.976, 8.555, 7.589], [4.214, 4.76, 5.678], [7.401, 4.099, 7.788], [1.505, 5.817, 12.483], [10.015, 7.623, 12.555], [3.875, 1.808, 9.89], [8.157, 4.122, 11.948], [1.149, 5.886, 9.289], [8.927, 1.178, 11.906], [4.041, 4.904, 12.048], [1.14, 9.689, 9.555], [9.376, 5.042, 12.529], [4.566, 9.791, 5.513], [4.319, 6.324, 6.173], [10.464, 1.738, 11.915], [2.552, 5.747, 10.082], [6.888, 4.397, 25.038], [9.476, 2.644, 26.137], [4.225, 9.646, 26.13], [2.853, 4.297, 21.469], [9.478, 9.643, 26.134], [8.329, 0.897, 26.562], [5.479, 6.145, 24.554], [2.758, 6.146, 24.75], [1.642, 4.397, 25.041], [5.638, 6.014, 22.472], [9.458, 2.801, 20.429], [0.003, 2.656, 22.437], [9.475, 6.142, 26.136], [5.519, 4.399, 26.513], [1.547, 7.894, 19.355], [5.29, 5.282, 17.555], [0.269, 7.899, 26.503], [6.463, 7.819, 22.921], [1.476, 1.032, 22.912], [1.642, 7.897, 25.033], [9.332, 4.462, 22.186], [8.328, 4.397, 26.565], [1.52, 7.678, 22.83], [0.268, 4.392, 26.511], [9.6, 6.158, 20.284], [9.369, 1.096, 22.64], [5.983, 9.68, 22.159], [2.42, 0.899, 21.115], [1.383, 4.41, 22.956], [6.891, 7.892, 25.035], [4.335, 4.345, 22.753], [2.755, 2.649, 24.753], [1.492, 2.777, 20.993], [7.517, 7.27, 18.326], [9.385, 7.718, 22.329], [0.23, 2.639, 24.555], [5.635, 2.727, 22.435], [8.009, 6.143, 24.743], [3.944, 6.458, 21.528], [5.476, 2.655, 24.554], [6.892, 0.897, 25.035], [2.755, 9.647, 24.742], [9.976, 9.747, 22.511], [5.518, 0.898, 26.502], [0.601, 9.611, 18.958], [2.656, 7.935, 21.145], [8.329, 7.889, 26.562], [9.43, 8.868, 19.513], [8.004, 2.648, 24.748], [3.078, 7.9, 26.56], [6.467, 0.976, 22.939], [4.226, 2.648, 26.14], [5.438, 9.81, 17.77], [1.639, 0.896, 25.035], [7.812, 0.248, 18.515], [3.078, 0.895, 26.561], [8.033, 9.616, 21.713], [0.227, 9.648, 24.549], [5.519, 7.897, 26.506], [0.625, 6.078, 18.897], [8.11, 7.888, 20.584], [3.078, 4.4, 26.57], [4.227, 6.147, 26.139], [0.126, 6.14, 22.329], [5.478, 9.642, 24.547], [2.78, 9.0, 16.929], [7.828, 0.82, 15.817], [6.773, 4.374, 23.0], [0.234, 6.142, 24.556], [0.864, 8.274, 14.911], [0.269, 0.892, 26.509], [8.001, 9.644, 24.753], [0.027, 9.72, 17.041], [7.912, 1.473, 17.367], [6.841, 3.248, 20.76], [6.154, 8.514, 20.38], [5.614, 0.343, 20.358], [0.061, 2.621, 19.053], [3.67, 8.721, 14.359], [10.341, 6.839, 17.239], [3.194, 0.008, 19.333], [2.402, 9.274, 15.301], [0.932, 1.116, 19.256], [8.5, 8.15, 15.69], [1.005, 9.736, 21.11], [3.788, 4.142, 19.618], [8.275, 4.504, 18.904], [0.802, 4.109, 18.61], [4.799, 9.633, 19.299], [5.819, 7.494, 16.098], [3.793, 9.532, 21.75], [3.434, 3.395, 16.9], [2.58, 5.925, 17.767], [7.118, 5.915, 20.953], [4.026, 8.061, 19.338], [3.771, 4.672, 17.931], [8.179, 4.4, 20.559], [7.664, 5.479, 16.179], [2.22, 0.423, 15.052], [7.343, 7.058, 16.622], [6.63, 2.545, 17.603], [9.517, 2.317, 17.62], [3.914, 2.172, 21.559], [10.185, 8.237, 16.233], [1.577, 5.849, 20.832]]}, "structure_after_r2SCAN": {"cell_angstrom": [10.5, 10.5, 32.0], "elements": "Si O Si O O Si Si O Si O O O O Si O Si O O O O Si O Si O O Si Si Si O O O O Si O O Si O O O Si O O O Si O Si O O O O O O O Si Si O O O O O O O Si Si Si O Si O O Si O O Hf Hf Hf Hf Hf O O O Hf Hf O Hf Hf O O O O O O Hf O O O O O O Hf Hf O Hf O O O O O O Hf O O O Hf O Hf O Hf Hf O O O O O Hf O Hf O O O O O Hf Hf O Hf Hf O O O O O O O O O Tc O O O Ge O O O Tc O O O O O O Tc O O O O O O Tc Tc O O Tc O O O Ge O", "tags": "111100101001000000000101111000010101001010100010101100110001111111110011222122222111221121121212111112121112121222121121221212121221122121112122111111111111111111111111111111111", "positions_angstrom": [[7.027, 4.748, 9.26], [5.13, 2.414, 11.993], [1.323, 0.917, 11.75], [1.112, 9.967, 12.519], [0.617, 8.298, 5.921], [5.634, 7.336, 8.602], [5.339, 4.009, 11.622], [6.863, 6.361, 9.052], [10.229, 9.178, 12.073], [8.092, 10.269, 7.998], [0.619, 5.64, 6.057], [5.028, 8.061, 9.905], [3.835, 1.949, 5.431], [0.667, 4.243, 6.887], [4.625, 6.351, 7.776], [8.202, 0.136, 6.403], [4.425, 3.103, 7.673], [7.179, 9.641, 5.591], [0.771, 4.534, 8.486], [8.822, 2.155, 8.632], [4.677, 1.736, 8.511], [5.675, 4.187, 10.015], [8.435, 2.931, 7.265], [2.519, 8.874, 9.819], [6.658, 4.572, 12.411], [2.922, 6.011, 11.655], [4.059, 1.324, 11.403], [1.352, 7.004, 6.517], [7.817, 1.752, 6.28], [5.42, 7.312, 5.43], [9.778, 3.491, 6.565], [10.384, 9.114, 10.437], [3.579, 0.453, 6.074], [8.219, 2.572, 12.401], [2.006, 3.444, 6.455], [3.828, 8.716, 10.773], [9.753, 10.49, 5.923], [1.272, 7.04, 8.151], [3.453, 7.547, 11.861], [5.799, 8.831, 5.996], [4.302, 10.184, 11.374], [2.869, 7.014, 5.969], [2.686, 1.603, 12.236], [7.788, 0.97, 9.046], [6.238, 1.427, 8.835], [0.658, 9.84, 6.419], [8.21, 4.374, 10.321], [2.009, 0.063, 5.864], [10.512, 6.214, 10.395], [0.725, 9.852, 8.028], [8.115, 0.707, 10.583], [9.06, 10.209, 12.611], [3.978, 0.544, 7.652], [3.627, 3.347, 6.277], [10.484, 6.17, 12.022], [1.443, 0.667, 10.153], [5.976, 8.555, 7.589], [4.214, 4.76, 5.678], [7.401, 4.099, 7.788], [1.517, 5.824, 12.49], [10.077, 7.656, 12.594], [3.874, 1.824, 9.886], [8.166, 4.146, 11.943], [1.151, 5.888, 9.289], [8.932, 1.203, 11.899], [4.05, 4.91, 12.042], [1.143, 9.697, 9.558], [9.376, 5.079, 12.527], [4.566, 9.791, 5.513], [4.319, 6.324, 6.173], [10.464, 1.767, 11.882], [2.554, 5.758, 10.086], [6.712, 5.332, 25.7], [9.299, 3.579, 26.799], [4.049, 10.581, 26.792], [2.701, 5.244, 22.114], [9.301, 10.578, 26.796], [8.152, 1.832, 27.224], [5.303, 7.08, 25.216], [2.581, 7.081, 25.411], [1.465, 5.332, 25.703], [5.478, 6.967, 23.151], [9.379, 3.835, 21.037], [-0.112, 3.589, 23.09], [9.298, 7.078, 26.798], [5.343, 5.335, 27.175], [1.379, 8.838, 19.991], [5.116, 6.17, 18.096], [0.093, 8.834, 27.165], [6.315, 8.754, 23.592], [1.331, 1.96, 23.565], [1.466, 8.832, 25.695], [9.166, 5.391, 22.827], [8.151, 5.332, 27.227], [1.347, 8.624, 23.493], [0.092, 5.327, 27.173], [9.459, 7.055, 20.912], [9.244, 2.035, 23.213], [5.852, 10.61, 22.804], [2.309, 1.818, 21.765], [1.228, 5.351, 23.608], [6.714, 8.827, 25.697], [4.176, 5.278, 23.398], [2.578, 3.584, 25.415], [1.376, 3.705, 21.658], [7.406, 8.188, 18.968], [9.244, 8.651, 22.926], [0.054, 3.574, 25.217], [5.468, 3.658, 23.126], [7.833, 7.078, 25.405], [3.779, 7.431, 22.261], [5.3, 3.59, 25.216], [6.716, 1.832, 25.697], [2.578, 10.582, 25.404], [9.851, 10.676, 23.153], [5.342, 1.833, 27.164], [0.445, 10.56, 19.591], [2.497, 8.891, 21.795], [8.152, 8.825, 27.224], [9.24, 9.885, 20.119], [7.828, 3.583, 25.41], [2.902, 8.835, 27.222], [6.312, 1.912, 23.595], [4.049, 3.583, 26.801], [5.298, 10.658, 18.443], [1.463, 1.831, 25.697], [7.834, 0.98, 18.334], [2.902, 1.83, 27.223], [7.888, 10.542, 22.356], [0.051, 10.583, 25.211], [5.343, 8.832, 27.168], [0.513, 7.011, 19.532], [7.971, 8.838, 21.187], [2.902, 5.335, 27.232], [4.051, 7.082, 26.801], [-0.018, 7.079, 22.986], [5.301, 10.577, 25.208], [3.005, 10.047, 16.857], [8.189, 2.151, 15.868], [6.597, 5.313, 23.654], [0.058, 7.077, 25.218], [0.767, 8.904, 15.409], [0.092, 1.827, 27.171], [7.825, 10.579, 25.415], [0.202, 10.489, 17.617], [7.997, 2.443, 17.513], [6.74, 4.199, 21.417], [5.998, 9.392, 21.056], [5.512, 1.239, 20.975], [-0.037, 3.572, 19.643], [3.395, 9.488, 14.23], [10.184, 7.681, 17.869], [3.029, 0.923, 19.967], [2.269, 10.041, 15.343], [0.763, 2.054, 19.91], [8.48, 9.122, 16.351], [0.885, 10.656, 21.758], [3.7, 5.168, 20.287], [8.138, 5.427, 19.521], [0.762, 5.042, 19.286], [4.645, 10.528, 19.958], [5.801, 8.457, 16.684], [3.65, 10.486, 22.381], [3.216, 4.286, 17.621], [2.437, 6.879, 18.404], [7.024, 6.826, 21.617], [3.856, 8.961, 20.008], [3.613, 5.606, 18.568], [8.044, 5.332, 21.184], [7.609, 6.441, 16.788], [1.812, 1.111, 14.966], [7.306, 8.017, 17.248], [6.621, 3.376, 17.775], [9.476, 3.297, 18.186], [3.8, 3.088, 22.194], [10.206, 9.05, 16.807], [1.435, 6.807, 21.495]]}, "run_times": ["melt and quench of 2 cells with the learned potential PET-MAD, 64 runs (177 atoms): 2,318 to 9,558 s each on 4 vCPUs (AMD EPYC, Intel Xeon).", "r²SCAN relaxation, 124 runs (177 atoms): 171 to 2,116 s each on 16 vCPUs (AMD EPYC, Intel Xeon).", "HSE06 single point, 3 runs (177 atoms): 938 to 993 s each on 16 vCPUs (AMD EPYC)."]}